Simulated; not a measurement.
{"material": "amorphous SiO₂/largely crystalline HfO₂ with an oxide layer of 50% Ge and 50% La, at 3.6×10¹⁴ cations/cm²", "family": "thinner and thicker dipole layers between amorphous silica and largely crystalline hafnia", "design": {"dopant": "La", "codopant": "Ge", "share": 50, "cations": 4}, "added_cations_1e14_per_cm2": {"Ge": 1.81, "La": 1.81}, "method": "Learned potentials made this structure. NEP89 quenched the two films, and PET-MAD relaxed them, and then, with every mass set to 25 u, melted the middle of the stack at 5000 K, held it at 3200 K for 4.5 ps, cooled it to 1400 K in 9 ps and then to 100 K, and relaxed it. r²SCAN at 500 eV (PAW, Γ point, dipole correction) then relaxed it for up to 12 steps, towards 0.12 eV/Å. Atoms tagged 0 stayed where the potentials put them, and those tagged 2 moved as one body. The undoped stacks' and crystalline oxides' values were calculated beforehand in the DFT code, with the same PAW files. A threshold shift is the vacuum step of a blank, which is the same stack with a layer of HfO₂, less this stack's. The blank's layer has as many cations as this one. What HSE06 adds to the blank is taken from a blank with eight. No cell was tested for whether bonds still join the silica to the hafnia.", "check_against_measurements": "At this dose the method failed its check. With La, Al and Y, mean shifts from the blank were 0.165 V off, where predicting no shift gives 0.166, though the three came out in the measured order. From the stack with no layer, which wasn't the check's zero, they were 0.05 V off. The measured values were interpolated or scaled from other doses, and the other elements and quantities are unchecked at this one. No measured shift was compared for Ge. Measured with La alone, in other stacks: −55 mV for each 10¹⁴/cm² (Suarez-Segovia et al., IEEE Electron Device Letters), and −0.35 V from a cap of unknown dose (Sato et al., VLSI Symposium 2008).", "limits": "There is no silicon channel, gate metal or fixed charge, and the layer was put at the interface by hand. The potentials have no explicit long-range electrostatics. PET-MAD's energies favour large dipoles more than r²SCAN's do, so it probably exaggerates differences between layers. The slab's free faces can set its gap. The melt's height is fixed by an assumed volume for each oxide, which the added thickness mostly repeats.", "note": "This is one small glass. Its step scatters from glass to glass by 0.6 to 1.2 V, depending on the layer, so only the mean of many is a prediction. A state's shares are as the DFT code divides it among the atoms, and another division would give other shares.", "zero_of_the_shifts": "The blank only adds HfO₂ to HfO₂, which should shift nothing, yet its vacuum step lies 0.21 ± 0.05 V from that of the stack with no layer, for an unknown cause. So the zero of these shifts is unsure by about that much, and those from the blank were mostly more negative than the measured ones.", "threshold_shift_of_all_cells_V": {"mean": -0.225, "standard_error": 0.069, "cells": 127, "mean_from_the_stack_with_no_layer": -0.007}, "r2SCAN": {"vacuum_step_hafnia_less_silica_eV": -1.257, "slab_gap_eV": 4.522, "highest_filled_state_shares": {"O": 0.94, "Si": 0.01, "Hf": 0.04, "Ge": 0.0, "La": 0.0}, "lowest_empty_state_shares": {"O": 0.4, "Si": 0.0, "Hf": 0.6, "Ge": 0.0, "La": 0.0}, "threshold_shift_V": -0.131, "largest_force_left_eV_per_angstrom": 1.117, "dopants": {"Ge": {"effective_coordination_number": 4.47, "oxygen_bond_angstrom": 1.798, "share_of_its_oxygens_on_Si": 0.0, "share_of_its_oxygens_on_Hf": 1.0}, "La": {"effective_coordination_number": 5.3, "oxygen_bond_angstrom": 2.392, "share_of_its_oxygens_on_Si": 0.5, "share_of_its_oxygens_on_Hf": 0.6}}, "Si_O_Si_bridges": 44, "oxygens_on_one_Si": 8, "O_O_bonds": 0}, "structure_from_the_learned_potentials": {"cell_angstrom": [10.5, 10.5, 28.0], "elements": "O O Si O Si O O O O O Si Si O O O O O O O Si O O Si O O O O O Si O O O O Si O Si O Si O O Si O O O Si O O O Si O Si Si Si Si Si O O O O O O O O O Si Si Si Si O Si O Si O O O Hf O O O O O O O Hf Hf O O O O O Hf Hf O O O O O O Hf Hf O O Hf O Hf O O Hf Hf O Hf Hf O O Hf O Hf O O Hf O O O O O O Hf O Hf O O Hf O O O Hf O Hf Hf O O Hf Hf O Ge O Ge O La La O O O O O", "tags": "11101100100001111100010011001010101110101001101101000000001100000111111121221212111222211121221111211111122112211222122221212222112211121122211211111111111", "positions_angstrom": [[1.54, 3.163, 12.376], [10.338, 4.828, 9.761], [2.213, 0.506, 9.577], [2.556, 7.418, 8.81], [0.626, 3.037, 13.734], [4.658, 1.206, 15.026], [2.048, 0.667, 7.983], [3.734, 3.728, 6.05], [1.515, 9.594, 9.936], [0.396, 8.59, 7.766], [4.088, 7.032, 8.46], [5.14, 9.681, 6.931], [4.251, 5.845, 7.372], [0.281, 9.759, 15.828], [7.093, 6.873, 11.007], [1.055, 6.073, 12.204], [0.217, 7.346, 10.092], [3.856, 5.261, 13.201], [7.866, 5.01, 7.661], [4.957, 4.532, 6.734], [5.914, 10.472, 8.132], [8.13, 0.049, 9.527], [1.022, 4.642, 8.624], [4.654, 8.32, 7.67], [6.073, 1.719, 10.179], [6.136, 9.03, 10.219], [7.579, 8.41, 7.961], [7.849, 2.363, 8.4], [8.603, 1.732, 12.776], [9.134, 9.117, 5.889], [9.504, 3.02, 13.348], [1.551, 3.405, 7.712], [7.304, 4.371, 9.976], [1.189, 8.236, 9.114], [9.326, 0.357, 13.065], [0.008, 5.977, 10.955], [4.96, 7.764, 12.33], [7.139, 3.821, 8.48], [4.973, 1.109, 12.463], [9.204, 5.132, 5.518], [2.238, 3.144, 10.888], [6.347, 9.361, 5.856], [3.873, 10.435, 6.258], [2.169, 4.441, 9.865], [5.678, 7.651, 10.916], [7.524, 7.031, 5.774], [6.593, 4.657, 12.335], [1.531, 1.826, 10.222], [2.306, 0.413, 6.4], [3.834, 2.906, 11.022], [7.704, 5.474, 6.112], [7.001, 9.549, 8.956], [0.225, 5.644, 5.905], [2.143, 3.384, 6.17], [7.676, 8.526, 6.336], [5.615, 3.677, 7.951], [6.231, 4.824, 5.706], [2.024, 1.841, 5.666], [4.826, 6.754, 9.846], [8.401, 2.07, 11.193], [0.423, 7.21, 5.449], [0.58, 5.734, 7.499], [1.295, 9.807, 5.734], [1.266, 4.502, 5.341], [0.193, 8.676, 6.174], [5.402, 4.832, 13.467], [7.508, 5.35, 11.209], [7.652, 1.564, 9.849], [9.063, 5.623, 11.744], [5.546, 1.772, 13.828], [3.742, 0.455, 10.132], [4.678, 1.519, 10.939], [9.248, 6.854, 20.825], [5.688, 5.42, 17.093], [7.498, 9.607, 22.598], [5.751, 8.318, 22.218], [4.101, 0.258, 18.996], [2.253, 4.334, 20.635], [2.581, 5.251, 16.719], [4.002, 1.924, 22.657], [6.148, 5.962, 14.385], [3.98, 5.497, 18.991], [8.69, 5.182, 16.667], [9.255, 3.076, 22.223], [0.5, 0.49, 21.124], [5.756, 4.326, 20.638], [0.504, 1.924, 22.652], [3.989, 8.206, 18.652], [7.212, 1.65, 13.711], [7.583, 3.042, 19.048], [9.249, 8.319, 22.217], [9.118, 9.451, 18.529], [3.996, 9.608, 22.592], [7.5, 7.167, 22.645], [6.289, 2.432, 17.094], [9.804, 7.862, 17.538], [1.284, 2.669, 17.814], [8.122, 7.466, 15.372], [7.5, 5.735, 21.118], [9.196, 4.33, 18.453], [7.482, 0.328, 19.038], [4.04, 2.998, 18.171], [5.699, 9.257, 18.514], [2.495, 0.438, 16.978], [2.438, 9.62, 18.505], [3.997, 7.169, 22.644], [4.0, 4.364, 22.59], [2.278, 4.231, 18.395], [4.422, 1.318, 16.968], [0.496, 9.61, 22.589], [3.999, 5.738, 21.118], [5.266, 7.797, 14.336], [7.559, 5.567, 18.958], [7.504, 1.922, 22.659], [4.001, 0.49, 21.13], [0.502, 4.365, 22.586], [3.879, 6.709, 17.177], [5.754, 9.577, 20.64], [2.251, 6.857, 20.82], [5.755, 3.073, 22.225], [2.253, 1.605, 20.836], [7.446, 8.228, 18.512], [5.75, 6.851, 20.828], [9.324, 2.564, 17.346], [2.248, 9.58, 20.634], [9.252, 4.33, 20.635], [2.253, 3.076, 22.221], [5.753, 1.601, 20.843], [2.124, 5.96, 13.948], [0.848, 1.916, 14.864], [9.251, 1.605, 20.839], [7.502, 0.488, 21.131], [0.475, 5.211, 18.949], [2.014, 8.007, 17.289], [0.827, 4.487, 14.456], [2.249, 8.321, 22.214], [0.537, 7.045, 14.918], [5.76, 4.034, 18.514], [0.499, 5.74, 21.113], [7.505, 4.363, 22.593], [9.244, 9.58, 20.638], [7.324, 6.708, 17.105], [0.504, 1.225, 16.698], [0.501, 7.169, 22.64], [0.56, 8.113, 16.295], [5.58, 7.837, 16.602], [7.768, 1.708, 17.806], [5.798, 10.424, 17.011], [9.048, 5.604, 14.437], [8.28, 9.801, 14.784], [3.414, 7.242, 15.033], [0.474, 10.418, 18.799], [5.324, 3.358, 14.063], [8.763, 0.293, 16.982], [6.22, 9.424, 14.199]]}, "structure_after_r2SCAN": {"cell_angstrom": [10.5, 10.5, 28.0], "elements": "O O Si O Si O O O O O Si Si O O O O O O O Si O O Si O O O O O Si O O O O Si O Si O Si O O Si O O O Si O O O Si O Si Si Si Si Si O O O O O O O O O Si Si Si Si O Si O Si O O O Hf O O O O O O O Hf Hf O O O O O Hf Hf O O O O O O Hf Hf O O Hf O Hf O O Hf Hf O Hf Hf O O Hf O Hf O O Hf O O O O O O Hf O Hf O O Hf O O O Hf O Hf Hf O O Hf Hf O Ge O Ge O La La O O O O O", "tags": "11101100100001111100010011001010101110101001101101000000001100000111111121221212111222211121221111211111122112211222122221212222112211121122211211111111111", "positions_angstrom": [[1.899, 3.063, 12.354], [10.308, 4.747, 9.712], [2.256, 0.511, 9.579], [2.556, 7.418, 8.81], [0.988, 2.871, 13.68], [5.085, 1.027, 14.945], [2.048, 0.667, 7.983], [3.734, 3.728, 6.05], [1.535, 9.603, 9.931], [0.396, 8.59, 7.766], [4.088, 7.032, 8.46], [5.14, 9.681, 6.931], [4.251, 5.845, 7.372], [0.608, 9.41, 16.434], [6.896, 6.772, 11.24], [0.813, 5.814, 12.265], [0.262, 7.288, 10.078], [4.276, 5.179, 13.347], [7.866, 5.01, 7.661], [4.957, 4.532, 6.734], [5.914, 10.472, 8.132], [8.176, 0.018, 9.5], [1.022, 4.642, 8.624], [4.654, 8.32, 7.67], [6.197, 1.64, 10.189], [6.197, 8.989, 10.232], [7.579, 8.41, 7.961], [7.849, 2.363, 8.4], [8.912, 1.737, 12.624], [9.134, 9.117, 5.889], [9.869, 2.965, 13.262], [1.551, 3.405, 7.712], [7.179, 4.413, 9.948], [1.189, 8.236, 9.114], [9.68, 0.371, 12.822], [-0.012, 5.898, 10.909], [4.888, 7.916, 12.355], [7.139, 3.821, 8.48], [5.084, 1.336, 12.455], [9.204, 5.132, 5.518], [2.38, 3.18, 10.796], [6.347, 9.361, 5.856], [3.873, 10.435, 6.258], [2.18, 4.522, 9.851], [5.602, 7.675, 10.95], [7.524, 7.031, 5.774], [6.791, 4.364, 12.348], [1.61, 1.878, 10.165], [2.306, 0.413, 6.4], [3.987, 2.982, 10.77], [7.704, 5.474, 6.112], [7.001, 9.549, 8.956], [0.225, 5.644, 5.905], [2.143, 3.384, 6.17], [7.676, 8.526, 6.336], [5.615, 3.677, 7.951], [6.231, 4.824, 5.706], [2.024, 1.841, 5.666], [4.785, 6.78, 9.871], [8.612, 2.127, 11.074], [0.423, 7.21, 5.449], [0.58, 5.734, 7.499], [1.295, 9.807, 5.734], [1.266, 4.502, 5.341], [0.193, 8.676, 6.174], [5.815, 4.736, 13.592], [7.463, 5.292, 11.221], [7.76, 1.549, 9.824], [8.992, 5.644, 11.604], [5.89, 1.781, 13.795], [3.783, 0.463, 10.183], [4.769, 1.566, 10.894], [9.963, 6.75, 20.622], [6.392, 5.372, 16.924], [8.214, 9.502, 22.395], [6.466, 8.213, 22.016], [4.755, 0.171, 18.797], [2.968, 4.23, 20.432], [3.36, 5.071, 16.484], [4.717, 1.82, 22.454], [6.637, 5.986, 14.262], [4.666, 5.399, 18.811], [9.329, 5.053, 16.444], [9.97, 2.971, 22.02], [1.215, 0.386, 20.921], [6.471, 4.221, 20.435], [1.219, 1.82, 22.449], [4.717, 8.148, 18.523], [7.528, 1.612, 13.539], [8.281, 2.997, 18.863], [9.964, 8.214, 22.014], [9.878, 9.392, 18.197], [4.711, 9.504, 22.39], [8.215, 7.062, 22.442], [6.956, 2.369, 16.931], [10.343, 7.378, 17.711], [2.166, 2.567, 17.457], [8.902, 7.454, 15.242], [8.215, 5.631, 20.916], [9.883, 4.308, 18.236], [8.235, 0.247, 18.835], [4.763, 2.911, 18.119], [6.44, 9.218, 18.307], [3.123, 0.223, 16.777], [3.096, 9.479, 18.341], [4.712, 7.064, 22.442], [4.715, 4.259, 22.387], [3.013, 4.071, 18.318], [5.036, 1.238, 16.888], [1.211, 9.505, 22.386], [4.714, 5.633, 20.916], [5.696, 7.78, 14.182], [8.239, 5.502, 18.774], [8.219, 1.818, 22.456], [4.716, 0.386, 20.928], [1.217, 4.26, 22.383], [4.695, 6.665, 17.126], [6.469, 9.472, 20.437], [2.966, 6.752, 20.618], [6.47, 2.968, 22.022], [2.968, 1.5, 20.633], [8.17, 8.235, 18.292], [6.465, 6.746, 20.625], [10.124, 2.467, 17.349], [2.963, 9.476, 20.432], [9.968, 4.225, 20.432], [2.968, 2.972, 22.018], [6.468, 1.497, 20.64], [2.814, 5.613, 14.612], [1.192, 1.61, 14.679], [9.966, 1.5, 20.636], [8.217, 0.383, 20.929], [1.224, 5.048, 18.726], [2.6, 7.695, 17.442], [1.288, 4.218, 14.549], [2.964, 8.216, 22.011], [1.22, 6.862, 15.006], [6.501, 3.966, 18.319], [1.214, 5.635, 20.91], [8.22, 4.258, 22.39], [9.959, 9.475, 20.435], [8.098, 6.661, 16.926], [1.154, 1.118, 16.607], [1.216, 7.064, 22.438], [1.099, 7.694, 16.523], [6.309, 7.802, 16.514], [8.454, 1.664, 17.641], [6.461, 10.408, 16.828], [9.72, 5.573, 14.079], [8.817, 9.748, 14.582], [4.017, 7.234, 15.208], [1.174, 10.436, 18.725], [5.741, 3.324, 14.35], [9.323, 0.337, 16.714], [6.792, 9.303, 13.977]]}, "run_times": ["melt and quench of 2 cells with the learned potential PET-MAD, 64 runs (155 atoms): 2,180 to 5,433 s each on 4 vCPUs (AMD EPYC, Intel Xeon).", "r²SCAN relaxation, 128 runs (155 atoms): 104 to 811 s each on 16 vCPUs (AMD EPYC, Intel Xeon).", "HSE06 single point, 4 runs (155 atoms): 494 to 588 s each on 16 vCPUs (AMD EPYC)."]}